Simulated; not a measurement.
{"formula": "Rb2Ac2ZrS6", "space_group": "C2/m", "property": "orbital make-up of the electronic states", "method": {"name": "r²SCAN+rVV10, with Löwdin's projections of the states", "program": "our DFT code", "known_error": "In our tests on 61 crystals, our DFT code and VASP agreed within 0.05 eV on a centre and 1 point on a share nine times in ten, but another choice of orbitals often changes a share by 10 to 60% of itself, and typically moves a centre by 0.1 eV, or by 0.3 for an early metal's d and 0.7 for a metal's p."}, "notes": ["Our DFT code projects the states on free atoms' orbitals, made orthogonal by Löwdin's method, and our own script averages over energy, so counts and shares are approximate.", "A shell's centre is the mean energy of the middle 80% of its filled states, over all its element's atoms, and its marks are the means around their 10% and 90% points. Its count includes its share of the bonds, so a formally empty shell has one too.", "Energies are from the valence-band top, and states are counted down to −12 eV, or −17 for Rb 4p, Ac 6d, Zr 4d and S 3p. A shell may have gaps between its marks, so its centre is a mean and needn't be a level. Weight in a distant band can pull a mark far out, and the centre too.", "The shares of the highest filled and the lowest empty state are means over any states that are degenerate with them. Those within 0.3 eV can differ, since a flatter band nearby can outweigh that state.", "The rest of the states lies in shells that aren't named, such as most elements' outer s, or in no orbital, as between the atoms. Most metals' empty p shells aren't projected on, so their neighbours' counts and shares take in part of that weight.", "The d shell of Ac is wide enough to take in part of the neighbours' states, so its weight in the filled states can be too high.", "The f shell of Ac is empty in the free atom, so its count is mixed in from other states, and its weight in the filled states depends much on the projection.", "These states are calculated without spin–orbit coupling, which would split Rb 4p.", "The remaining notes are on the crystal's structure and ground state.", "The gap in r²SCAN+rVV10 is typically 20 to 30% too narrow, by our tests."], "structure": {"cell": {"a": 7.363, "b": 12.475, "c": 8.076, "beta": 107.66}, "sites": [["Rb", "4g", 0, 0.1709, 0], ["Ac", "4h", 0, 0.3348, 0.5], ["Zr", "2c", 0, 0, 0.5], ["S", "4i", 0.225, 0, 0.3071], ["S", "8j", 0.2132, 0.1497, 0.6927]], "relaxed_in": "r²SCAN+rVV10", "starting_structure": "a calculated one from the Alexandria database"}, "values": {"filled_shells": {"Rb 4p": {"electrons_per_atom": 6.0, "centre_eV": -9.91, "lower_mark_eV": -10.4, "upper_mark_eV": -9.7}, "Ac 6d": {"electrons_per_atom": 1.8, "centre_eV": null, "lower_mark_eV": null, "upper_mark_eV": -0.6}, "Ac 5f": {"electrons_per_atom": 0.5, "centre_eV": -2.17, "lower_mark_eV": -10.5, "upper_mark_eV": -0.1}, "Zr 4d": {"electrons_per_atom": 2.5, "centre_eV": null, "lower_mark_eV": null, "upper_mark_eV": -1.3}, "S 3p": {"electrons_per_atom": 4.8, "centre_eV": -1.2, "lower_mark_eV": -2.4, "upper_mark_eV": -0.2}}, "shares_within_0.3_eV_of_the_valence_band_top_percent": {"S 3p": 90, "Ac 5f": 4, "Ac 6d": 2, "the rest": 4}, "shares_within_0.3_eV_of_the_conduction_band_bottom_percent": {"Zr 4d": 51, "Ac 6d": 23, "S 3p": 12, "Ac 5f": 2, "the rest": 12}, "shares_of_the_highest_filled_state_percent": {"S 3p": 91, "Ac 5f": 6, "the rest": 3}, "shares_of_the_lowest_empty_state_percent": {"Zr 4d": 43, "Ac 6d": 31, "S 3p": 11, "Ac 5f": 1, "the rest": 14}}, "ground_state": {"method": "r²SCAN+rVV10", "program": "our DFT code", "energy_above_hull_meV_per_atom": 75, "magnetic_order": "none"}, "notes_on_the_results": {"notes": ["Part of Ac 6d lies far down, among the s bands, which pull its lower mark down to −11.2 eV, and can pull its centre too, which comes out at −3.28 eV, so neither is given as a value.", "Part of Zr 4d lies far down, among the s bands, which pull its lower mark down to −8.4 eV, and can pull its centre too, which comes out at −2.31 eV, so neither is given as a value.", "The highest energy at which Rb 4p holds most of the states is −9.56 eV, and the next band begins 6.70 eV above that."]}, "run_times": {"this_property": ["Our DFT code, r²SCAN+rVV10 single point with density of states (11 atoms, 4×4×4 k-mesh, 648-point k-mesh for the density of states): 79 s on 16 vCPUs (Intel Xeon)."]}}